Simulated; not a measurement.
{"formula": "In6IrO12", "space_group": "R-3", "property": "thermal expansion", "method": {"name": "the quasi-harmonic approximation to first order (Grüneisen's relation), by finite displacements in r²SCAN", "program": "The DFT code for the forces and stresses, with our own scripts for the phonons and their sums", "known_error": "In our test of r²SCAN on 31 insulators without moments, mostly simple and all bonded in three dimensions, the mean coefficient near 300 K was typically 9% from the measured one, and nine in ten were within 20%, while the seven whose axes were compared, all uniaxial, were typically 1 × 10⁻⁶/K off along an axis and 4 at worst, which a crystal that expands more may exceed."}, "notes": ["The phonons are frozen waves at one special wavevector, in a supercell of 38 atoms, with the crystal pulled and pushed by up to 0.8%.", "The modes and the stiffness are kept as at 0 K, so above 300 K a real crystal's coefficient usually rises further than these do.", "The full quasi-harmonic approximation, which lets the crystal soften as it swells and here, as a simplification, takes each frequency as a straight line in the strain, tends to overshoot in insulators.", "The listed modes are at the volume of 0 K, and their Grüneisen parameters are for pressure from all sides. A single mode's is less sure than a group's, above all at a low frequency.", "Left out are defects, melting and other changes of phase, and any anharmonicity beyond the modes' shift with strain.", "The spins are held in their order of 0 K at every temperature, so the change of volume as that order is lost, as in Invar, is left out too, as is their heat capacity.", "Heat's excitation of an ion's low-lying d or f levels isn't calculated, so where such levels are unequally filled the axes can be far off.", "A mean coefficient is over the directions, and at one temperature unless a range is named. The bulk moduli are Reuss's bound. Those at 0 and 300 K are the static lattice's at those temperatures' volumes, so they have only the softening that comes from swelling. The modes are grouped by frequency, and their Grüneisen parameters are weighted by heat capacity. Those, the thermal pressures and any compliances are at the volume of 0 K with zero-point motion, and the mean coefficient is the thermal pressure over three times the modulus there.", "Wavevectors q are in the reciprocal axes of the conventional cell. After ≡ comes the shortest equivalent one.", "The values leave out spin–orbit coupling.", "The remaining notes are on the crystal's structure and ground state.", "With spin–orbit coupling a gap in r²SCAN is usually too narrow, so it needn't be nearer the real one than the gap without.", "The magnetic orders were compared without spin–orbit coupling, which is strong on Ir, and can change which is lowest.", "r²SCAN can choose the wrong magnetic order, or give one to a crystal that really has none."], "caution": "Some of these results are doubtful; see the notes after them.", "values": {"mean_linear_expansion_at_300_K_1e-6_per_K": 6.4, "expansion_by_axis_at_300_K_1e-6_per_K": {"a": 3.8, "b": 3.8, "c": 11.6}, "thermal_pressure_by_axis_at_300_K_MPa_per_K": {"a": 2.8, "b": 2.8, "c": 4.0}, "compliances_at_0_K_per_TPa": {"S11 + S12": 3.86, "S13": -1.8, "S33": 5.5}, "mean_linear_expansion_by_temperature_1e-6_per_K": {"100 K": 2.5, "200 K": 5.0, "300 K": 6.4, "400 K": 7.1, "500 K": 7.5, "700 K": 7.8, "1000 K": 8.0, "1300 K": 8.1}, "mean_linear_expansion_from_300_to_1000_K_1e-6_per_K": 7.6, "fully_quasi_harmonic_expansion_at_300_K_1e-6_per_K": 6.6, "mean_gruneisen_parameter_at_300_K": 1.2, "mean_frequency_by_third_of_the_modes_cm-1": {"lowest": 125, "middle": 310, "highest": 559}, "gruneisen_parameter_by_third_of_the_modes": {"lowest": 1.1, "middle": 1.2, "highest": 1.4}, "part_of_mean_expansion_by_third_of_the_modes_1e-6_per_K": {"lowest": 2.3, "middle": 2.3, "highest": 1.7}, "thermal_pressure_at_300_K_MPa_per_K": 3.2, "zero_point_swelling_percent_of_volume": 0.62, "volume_at_300_K_Å3_per_atom": 12.36, "density_at_300_K_g_per_cm3": 7.59, "static_bulk_modulus_GPa": 170, "bulk_modulus_at_0_K_GPa": 166, "bulk_modulus_at_300_K_GPa": 164, "heat_capacity_at_constant_pressure_at_300_K_J_per_K_mol_atoms": 19.8, "specific_heat_at_300_K_J_per_g_K": 0.351, "calculated_wavevectors": [{"at": "q = (0, 1/2, 1) ≡ (1/2, 1/2, 0)", "modes_as_cm-1_and_gruneisen_parameter": [[49, -1.8], [72, 0.4], [87, 0.9], [90, 1.0], [95, 0.8], [102, 0.4], [110, 1.0], [111, 1.6], [118, 1.5], [123, 1.4], [129, 1.2], [136, 1.8], [144, 1.4], [148, 2.1], [151, 0.9], [160, 2.0], [177, 1.41], [183, 1.2], [196, 1.43], [201, 1.53], [210, 1.32], [222, 1.38], [229, 1.02], [249, 1.24], [275, 1.2], [279, 1.01], [309, 1.54], [315, 1.35], [322, 1.02], [329, 1.61], [332, 0.93], [339, 1.18], [343, 1.03], [364, 1.22], [369, 1.3], [399, 1.23], [402, 1.19], [410, 1.13], [422, 0.92], [448, 1.34], [449, 1.29], [469, 1.21], [470, 1.19], [488, 1.45], [496, 1.69], [538, 1.61], [546, 1.63], [552, 1.61], [580, 1.13], [593, 1.37], [609, 1.62], [612, 1.54], [643, 1.32], [650, 1.26], [651, 1.29], [688, 1.24], [721, 1.11]]}]}, "structure": {"cell": {"a": 9.476, "c": 8.977}, "sites": [["In", "18f", 0.0367, 0.2514, 0.6458], ["Ir", "3a", 0, 0, 0], ["O", "18f", 0.0224, 0.2201, 0.3956], ["O", "18f", 0.0252, 0.1834, 0.8849]], "relaxed_in": "r²SCAN", "starting_structure": "a calculated one from the Alexandria database"}, "ground_state": {"method": "r²SCAN", "program": "dft", "energy_above_hull_meV_per_atom": 22, "magnetic_order": "antiferromagnetic"}, "notes_on_the_results": {"notes": ["The wavevectors were chosen by the learned potential PET-OMat, which gives 9.1 × 10⁻⁶/K for the mean coefficient at 300 K, on a structure that the potential relaxed and DFT didn't. DFT's coefficient is far from that, so how much is missed by sampling so few wavevectors isn't known.", "The Grüneisen parameter of each group of modes may be off by 0.4 or more.", "Modes with a negative Grüneisen parameter cancel 3% of what the rest adds to the mean coefficient.", "In DFT the crystal has no imaginary mode at the wavevectors that were calculated for these numbers, near the volume that zero-point motion gives it. It is stable throughout the zone in the learned potential PET-OMat, on a structure that the potential relaxed and DFT didn't.", "A separate calculation of its harmonic spectrum, by frozen waves, found no imaginary mode at its own wavevectors.", "The remaining notes are on the crystal's structure and ground state.", "The ground state's band edges weren't searched for again with spin–orbit coupling, so its gap with that may be too wide.", "Without a U, the gap in r²SCAN of a compound with moments on an open d shell can be several times too narrow."]}, "run_times": {"this_property": ["The learned potential PET-OMat, relaxation, and quasi-harmonic phonons in supercells (19-atom unit cell): 2.4 min on 4 vCPUs (Intel Xeon).", "r²SCAN single point, 192 runs (38 atoms, 140 k-points, spin-polarised): 19 s to 4.5 min each on 16 vCPUs, summing to 6.3 h.", "Together these used 101 vCPU-hours."]}}